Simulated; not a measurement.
{"formula": "La10Se19", "space_group": "P4_2/n", "property": "point defect", "of": {"defect": "O on Se's site", "site": ["Se", "8g", 0.0525, 0.1488, 0.5631]}, "method": {"name": "r²SCAN+rVV10 supercell at one k-point, searched from several starting structures in PBEsol, corrected for its size, and set against HSE06's band edges", "program": "VASP 6.6.1, with our DFT code for the band edges and the permittivity, and pydefect 0.10.1 for the correction"}, "notes": ["An electron that might trap itself beside it wasn't sought. Only the nearest neighbours are listed, so longer bonds may be left out."], "caution": "Some of these results are doubtful; see the notes after them.", "values": {"stable_charges": null, "transition_levels": null, "formation_energy_with_fermi_level_at_valence_band_top_eV": null, "formation_energy_with_fermi_level_in_mid_gap_eV": null}, "structure": {"origin_choice": 2, "cell": {"a": 9.462, "c": 17.107}, "sites": [["La", "4e", 0.75, 0.25, 0.1153], ["La", "8g", 0.043, 0.1528, 0.3795], ["La", "8g", 0.0543, 0.1482, 0.8964], ["Se", "2a", 0.25, 0.25, 0.25], ["Se", "4e", 0.75, 0.25, 0.4341], ["Se", "8g", 0.028, 0.6786, 0.2504], ["Se", "8g", 0.0486, 0.1522, 0.0736], ["Se", "8g", 0.0525, 0.1488, 0.5631], ["Se", "8g", 0.0708, 0.6145, 0.7492]], "relaxed_in": "r²SCAN+rVV10", "starting_structure": "a calculated one from the Materials Project"}, "ground_state": {"method": "r²SCAN+rVV10", "program": "our DFT code", "energy_above_hull_meV_per_atom": 0, "magnetic_order": "none"}, "notes_on_the_results": {"notes": ["Charges from +2 to −2 were calculated, in a supercell of 58 atoms whose images lie 9.5 Å apart. There, at one mean-value k-point, away from Γ, VASP relaxed 18 defect structures with PBEsol, and then, with r²SCAN+rVV10, the best at each charge that the defect held. A relaxation stops, often at its first step in the second functional, once it is predicted to gain under 4 meV more in the first or 8 meV in the second, and that gain is counted. One that runs out of steps may have up to 50 meV left. The size correction (after Kumagai and Oba) uses a static permittivity of 16 to 29 by axis. Of three sites it is on the one that is lowest at a charge of 0, by 0.35 and 0.66 eV in PBEsol. Its other charges were started only there, and on another site its levels may differ. Of the six sites that Se has, only three were calculated.", "The band edges are HSE06's, by our DFT code, 1.0 eV apart. Aligned by the mean electrostatic potential, HSE06's valence-band top lies 0.20 eV below r²SCAN+rVV10's, and its conduction-band bottom 0.06 eV above r²SCAN+rVV10's, whose gap is 0.79 eV with the supercell's settings. Unless it is said below, a deep level stays put while those edges move, so its depth changes by that edge's shift.", "The defect's levels aren't settled, since the search for a trapped hole found only one that has at most a quarter of its orbital on any one atom, and whose depth this method can't give.", "What follows is what came out all the same, and none of it is settled. The states that are counted give no level in the gap.", "At a charge of 0, it has 2 La at 2.18 Å and 1 Se at 3.46 Å, where Se had 5 La at 3.03 to 3.15 Å and 3 Se at 3.65 to 3.68 Å (of which 3 La are now 3.73 to 3.90 Å away and 2 Se are now 3.88 to 4.33 Å away), and lies 1.0 Å off the site.", "At a charge of +2 it can rearrange, but the best such structure that was found misses being stable by 0.06 eV where it comes nearest: it has 3 La at 2.23 to 3.17 Å and 2 Se at 3.34 to 3.69 Å, where Se had 5 La at 3.03 to 3.15 Å and 3 Se at 3.65 to 3.68 Å (of which 2 La are now 3.87 Å away and 1 Se is now 4.04 Å away), and lies 0.8 Å off the site.", "Formation energy, not settled: 1.59 eV with the Fermi level in mid-gap (1.59 eV at the valence-band top and 1.59 eV at the conduction-band bottom), under the conditions of growth that favour the defect most, with chemical potentials, counted from the elements at 0 K, of −2.97 eV for O and −0.32 eV for Se, in equilibrium with solid LaSe₂ from the Materials Project and solid La₄O₄Se₃ from the Materials Project.", "Much of the conduction-band bottom lies on La, whose 4f levels r²SCAN+rVV10 misplaces, so the defect's levels are less sure than usual.", "These further numbers aren't settled. At a charge of +1 the search for a trapped hole found one that is bound by 0.15 eV, but only 13% of it lies on its leading atom. The distortion that traps the hole costs 0.31 eV, so that its light would peak at 0.59 eV.", "The remaining notes are on the crystal's structure and ground state.", "At its size, the gap in r²SCAN+rVV10 is typically 20 to 40% too narrow, by our tests, and can be under half the real one."], "on_the_method": {"known_error": "This sort of defect wasn't checked systematically, but donors' levels deeper than 0.1 eV were 0.4 eV from measured ones on average, and anion vacancies' 0.6 eV; formation energies were 0.5 eV off for Schottky and Frenkel pairs, nearly all in halides, and a like calculation of neutral oxygen vacancies was 0.8 eV off."}}, "run_times": {"this_property": ["Our DFT code, r²SCAN single point, 2 runs (58 atoms): 16 s (8 k-points) and 30 s (36 k-points) on 16 vCPUs (AMD EPYC).", "Our DFT code, r²SCAN single point with band energies, 6 runs (58 atoms, 18 k-points): from 30 s (bands at 4 k-points) to 71 s (bands at 25 k-points) on 16 vCPUs, summing to 5.2 min.", "Our DFT code, HSE06 single point with band energies (58 atoms, 4 k-points, bands at 2 k-points): 34 min on 32 vCPUs (AMD EPYC).", "Our DFT code, r²SCAN DFPT Γ-point phonons, permittivity and Born charges with their ground state (58 atoms, 18 k-points, further k-points of its own for the field's response): 15 min on 16 vCPUs (AMD EPYC).", "pydefect, finite-size charge corrections, 25 runs: 2 to 8 s each on 4 vCPUs (AMD EPYC), summing to 97 s.", "Its runs, timed or not, include those on the perfect crystal, and any on an element, but not those behind its hull of competing phases."]}}